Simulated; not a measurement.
{"film": "amorphous sp²-bonded BN", "guest": "Ge", "charge": "0", "method": "Plane-wave PAW DFT in our DFT code, at Γ, in fixed periodic cells with one added atom of the guest. Many starts were proposed by a learned potential, and r²SCAN found every structure here, with a cutoff of 330 eV, coarse grids and a held total spin. Energies are single points at those structures, with a free spin and the program's search for lower electronic states, in r²SCAN, r²SCAN+rVV10 and PBEsol at 570 eV, and in HSE06 and DD-PBE0 at 510 eV. (The cutoffs are smooth, and the program's warnings quote their upper ends, 10% higher.) Another method may prefer another site, spin or path than r²SCAN's. DD-PBE0 is PBE0 with 1/ε∞ of exact exchange, here 0.27. A full shell with a wide gap was tested for a magnetic state only in r²SCAN. There is no spin–orbit coupling, and no thermal or zero-point term. A cell's highest filled and lowest empty Kohn–Sham levels are given where they lie at the guest, shifted for its images, which can put them outside the gap.", "cells": "The film is modelled by 5 periodic cells, with no surface, which were chosen from 12 for a low energy and a wide gap. Each was built from chosen groups, with no dangling bond, by Wooten, Winer and Weaire's bond switching on our own rough springs, at a chosen 2.1 g/cm³, so its chemistry is assumed, and a deposited film has more defects. The learned potential PET-MAD-S 1.6 then relaxed each, with or without a brief anneal, and kept whichever of 20 or more local disturbances lowered it, and r²SCAN+rVV10 relaxed it to zero stress. This record uses 3 of them.", "check_against_measurements": "This film and charge haven't been checked. In the method's main check, which it missed, singly charged ions' barriers in SiO₂ and As₂Se₃ were about a quarter too low. Six looser comparisons were from 56% too low to 31% too high, and four disputed or doubtful measurements were missed by factors of 2 to 9.", "known_errors": "Cells' barriers scatter by a median 21% of their mean. A missed chain leaves a barrier too high, and a missed site too low. Searched twice as hard from another seed, 11 barriers under 2.8 eV moved by a mean of 7% (37% at worst). Higher ones are usually too high: 11 moved by a mean of 12% (39% at worst), mostly downwards. The RPA, at r²SCAN's structures, differed from 113 full shells' barriers by a mean of 4%, and VASP's r²SCAN from 14 barriers by 1%. In cells four times as large, 9 barriers at charge +1 moved by a mean of 1.4%, and 3 other saddles weren't found again. Real films have rarer and deeper traps, and other defects, than a few small cells do.", "film_alone": {"atoms_in_a_cell": {"B": 66, "N": 66}, "density_g_per_cm3": 2.14, "r²SCAN_permittivity_at_Γ_as_a_median_of_three_cells": {"static": 5.74, "optical": 3.69}, "gap_at_Γ_eV": {"r²SCAN": 2.53, "r²SCAN+rVV10": 2.5, "PBEsol": 1.99, "HSE06": 3.39, "DD-PBE0": 4.33}, "flaws_summed_over_these_cells": {"B with 4 bonds": 2}}, "definitions": "A cell's barrier is the highest top on the lowest chain of hops found that takes the guest from its lowest site to a site at least 10 Å away, and counts from the lowest site. The search, in r²SCAN, pulled the guest from the low sites in many directions, ran elastic bands between some of them, converged the saddles that mattered, and relaxed to both sides of each. The other methods were run only at the first site and r²SCAN's one or two highest tops, so they can miss their own highest. It's that atom's own barrier, with no field and no other defect. The charge is the whole cell's, and the barrier has no correction for its images. The film's strain energy is that of its atoms as they stand, with the guest taken away, over the untouched film. Its lasting change compares the last site with the first, each emptied and relaxed. Two of the film's atoms count as bonded up to 0.33 Å over their covalent radii's sum, unless both are Si, Ge, B or P and they share two or more N, O or C neighbours. A bond is listed as broken or made only if their distance also changes by over 0.5 Å, and a metal's contacts with metals, Si or Ge aren't listed.", "this_charge's_mean_energy_over_the_stablest_at_mid-gap_eV": {"r²SCAN": 0.0, "HSE06": 0.0}, "methods_spread_percent_of_r²SCAN's": 8, "methods_agree_on_the_cells'_order": false, "by_cell": {"cell 1": {"search": "6 paths that a learned potential proposed, 169 pulls (48 of them drawing together atoms of the film that had lost a bond) and 8 bands met 101 sites and 26 converged saddles, in 13,092 force calls, of which the last 7,288 gained little or nothing.", "r²SCAN": {"lowest_site": {"film's_bonds_changed": {"broken": {"B–N": 1}, "made": {"B–N": 2}}, "neighbours_Å": "N 2.07, B 2.16, N 2.26", "guest's_Bader_charge_e": 0.72, "cell's_moment_μB": 0, "highest_filled_level": {"over_the_film's_valence_edge_eV": -0.03, "share_on_the_guest": 0.46}, "film's_strain_energy_eV": 1.55, "atoms_within_3.6_Å_of_the_guest_xyz": "N 1.05 -1.07 -1.42; B -0.55 -2.04 0.42; N 2.12 0.10 0.79; B 2.35 -1.01 -0.39; B 1.02 -0.26 -2.67; B 0.84 -2.49 -1.51; N 0.02 -3.02 -0.48; B -1.67 -1.31 2.32; N -1.45 -2.48 1.42; B 2.84 1.39 0.75; B 2.75 -0.91 1.57; N 1.86 0.92 -2.63; N -2.66 -0.32 2.03; B -2.30 1.08 2.21; N 2.55 -2.08 0.80; B 2.89 0.78 -1.60; N -0.69 -1.01 3.32; N 2.95 1.85 -0.64"}, "highest_top": {"distance_from_the_lowest_site_Å": 10.0, "film's_bonds_changed_since_then": {"broken": {"B–N": 5}, "made": {"B–N": 4, "B–B": 1}}, "neighbours_Å": "N 1.87, B 2.22, N 2.36", "guest's_Bader_charge_e": 1.11, "cell's_moment_μB": 0, "film's_strain_energy_eV": 3.98, "atoms_within_3.6_Å_of_the_guest_xyz": "N -0.53 1.78 0.17; B -1.60 -1.53 0.17; N -1.89 -0.64 1.25; B 0.49 2.31 -0.73; N 1.68 -1.67 0.91; B -1.41 1.86 1.29; B 2.42 -1.29 -0.34; N -0.66 -2.64 0.50; N -2.07 -1.46 -1.18; B -2.53 0.67 1.12; N 2.84 0.07 -0.45; B 2.61 1.31 0.34; B 0.73 -2.77 0.77; N 1.86 2.37 -0.29; N -0.06 0.40 3.05; B 2.18 -1.30 2.24; N 0.11 2.88 -1.97"}, "hops": [{"top_eV": 3.77, "neighbours_at_the_top_Å": "N 2.10, N 2.42", "next_site_eV": 1.99, "neighbours_there_Å": "N 1.99, N 2.11, N 2.14", "guest_moves_Å": 3.9, "film's_largest_move_Å": 1.2, "lesser_sites_passed": 7}, {"top_eV": 3.11, "neighbours_at_the_top_Å": "N 2.06, N 2.16", "next_site_eV": 2.83, "neighbours_there_Å": "N 2.29, N 2.36, B 2.42", "guest_moves_Å": 1.3, "film's_largest_move_Å": 0.5}, {"top_eV": 3.67, "neighbours_at_the_top_Å": "N 2.03, B 2.30", "next_site_eV": 1.12, "neighbours_there_Å": "N 1.98, B 2.30", "guest_moves_Å": 1.6, "film's_largest_move_Å": 2.3, "lesser_sites_passed": 2}, {"top_eV": 4.42, "neighbours_at_the_top_Å": "N 1.97, B 2.12", "next_site_eV": 2.42, "neighbours_there_Å": "N 1.85, B 2.19, B 2.43", "guest_moves_Å": 3.3, "film's_largest_move_Å": 2.2, "lesser_sites_passed": 2}, {"top_eV": 4.34, "neighbours_at_the_top_Å": "N 1.93, N 2.03, B 2.39", "next_site_eV": 3.24, "neighbours_there_Å": "N 1.92, N 1.95, N 2.18, B 2.61", "guest_moves_Å": 3.9, "film's_largest_move_Å": 1.3, "lesser_sites_passed": 5}, {"top_eV": 4.56, "neighbours_at_the_top_Å": "N 1.87, B 2.22, N 2.36", "next_site_eV": 2.61, "neighbours_there_Å": "N 2.05, N 2.07", "guest_moves_Å": 3.4, "film's_largest_move_Å": 0.6}], "film's_bonds_changed_at_the_end": {"broken": {"B–N": 5}, "made": {"B–N": 5, "B–B": 1}}, "lasting_change_in_the_film_eV": 0.22}}, "cell 2": {"search": "3 paths that a learned potential proposed, 273 pulls (21 of them drawing together atoms of the film that had lost a bond) and 10 bands met 119 sites and 26 converged saddles, in 15,694 force calls, of which the last 4,530 gained little or nothing.", "r²SCAN": {"first_site": {"film's_bonds_changed": {"broken": {"B–N": 1}, "made": {"B–N": 2}}, "neighbours_Å": "N 2.08, B 2.10, N 2.11, B 2.20", "guest's_Bader_charge_e": 0.58, "cell's_moment_μB": 0, "film's_strain_energy_eV": -0.85, "atoms_within_3.6_Å_of_the_guest_xyz": "N 1.21 1.68 0.12; B 0.23 1.59 1.35; N -0.88 1.55 -1.12; B 0.30 -1.47 -1.62; B -2.19 1.13 -0.45; B 0.33 2.45 -0.73; N -1.16 -1.79 -1.85; N 1.08 1.06 2.49; N -2.79 -0.04 -1.05; B -2.01 -0.67 -2.11; B 1.12 -0.39 2.75; N 1.12 -0.77 -2.77; N 1.01 -2.72 -1.05; N 0.15 -1.47 2.76; B 2.75 1.59 0.03; N -0.80 2.79 1.48; B -1.05 1.75 -2.58; B 1.16 0.68 -3.15; N -2.94 1.88 0.48; B 1.73 -3.10 0.07"}, "highest_top": {"distance_from_the_lowest_site_Å": 7.5, "film's_bonds_changed_since_then": {"broken": {"B–N": 2}, "made": {"B–N": 3, "B–B": 1}}, "neighbours_Å": "N 2.10, N 2.21, B 2.34", "guest's_Bader_charge_e": 1.06, "cell's_moment_μB": 0, "lowest_empty_level": {"over_the_film's_valence_edge_eV": 1.48, "share_on_the_guest": 0.43}, "film's_strain_energy_eV": 1.19, "atoms_within_3.6_Å_of_the_guest_xyz": "N 0.17 0.77 1.95; N 1.64 -1.41 -0.44; B -0.05 0.40 -2.30; B 0.63 -2.45 -0.51; N -1.31 -0.30 -2.23; N 2.42 0.47 0.87; B -0.74 1.96 1.63; B 2.32 -1.04 0.82; N -0.49 -2.44 -1.37; B 2.02 -0.93 -1.80; B -0.30 -0.28 2.84; B 1.72 1.12 2.02; N 1.24 -0.12 -2.66; N -2.12 1.59 1.34; B -1.56 -1.65 -1.94; N -0.45 1.77 -2.38; B -1.78 1.02 -2.87; B -2.55 0.67 2.39; N -1.74 -0.21 3.12"}, "hops": [{"top_eV": 0.91, "neighbours_at_the_top_Å": "B 2.06, N 2.06", "next_site_eV": 0.5, "neighbours_there_Å": "N 2.12, B 2.13, N 2.39", "guest_moves_Å": 2.9, "film's_largest_move_Å": 0.3, "lesser_sites_passed": 2}, {"top_eV": 2.31, "neighbours_at_the_top_Å": "N 1.98, B 2.60", "next_site_eV": 0.1, "neighbours_there_Å": "N 2.01, B 2.11, N 2.19, B 2.63", "guest_moves_Å": 2.5, "film's_largest_move_Å": 0.8, "lesser_sites_passed": 1}, {"top_eV": 2.12, "neighbours_at_the_top_Å": "B 1.96, N 2.11, N 2.21, B 2.59", "next_site_eV": 0.36, "neighbours_there_Å": "N 1.95, N 2.35, N 2.42, N 2.48", "guest_moves_Å": 0.8, "film's_largest_move_Å": 1.1, "lesser_sites_passed": 2}, {"top_eV": 1.98, "top_is": "the highest point of a pull or a band, as no saddle converged", "neighbours_at_the_top_Å": "N 2.02, B 2.36, B 2.62", "next_site_eV": 1.01, "neighbours_there_Å": "N 1.97, B 2.43, B 2.52", "guest_moves_Å": 1.5, "film's_largest_move_Å": 1.0}, {"top_eV": 1.69, "neighbours_at_the_top_Å": "N 1.92, N 2.41", "next_site_eV": 1.39, "neighbours_there_Å": "N 1.97, N 2.08, N 2.16, B 2.39", "guest_moves_Å": 2.0, "film's_largest_move_Å": 0.5, "lesser_sites_passed": 1}, {"neighbours_at_the_top_Å": "N 2.10, N 2.21, B 2.34", "next_site_eV": 0.59, "neighbours_there_Å": "N 2.03, N 2.11, N 2.18, B 2.34", "guest_moves_Å": 4.1, "film's_largest_move_Å": 0.5, "lesser_sites_passed": 1}], "film's_bonds_changed_at_the_end": {"broken": {"B–N": 2}, "made": {"B–N": 3, "B–B": 1}}, "lasting_change_in_the_film_eV": 1.38}}, "cell 3": {"search": "6 paths that a learned potential proposed, 518 pulls (133 of them drawing together atoms of the film that had lost a bond) and 21 bands met 245 sites and 55 converged saddles, in 32,147 force calls, of which the last 6,033 gained little or nothing.", "r²SCAN": {"lowest_site": {"film's_bonds_changed": {"broken": {"B–N": 6}, "made": {"B–N": 9}}, "neighbours_Å": "N 1.87, N 2.07, N 2.11, B 2.26", "guest's_Bader_charge_e": 1.18, "cell's_moment_μB": 0, "film's_strain_energy_eV": 0.37, "atoms_within_3.6_Å_of_the_guest_xyz": "N 1.81 0.47 -0.14; N 0.28 -1.83 0.93; N 0.08 -1.41 -1.57; B -0.58 -2.15 -0.38; B 1.72 1.87 0.25; B -1.30 2.15 -1.05; B -2.29 -1.49 -0.17; B 2.71 -0.11 0.80; B -0.41 -1.75 2.20; N 1.15 2.13 1.59; N -1.93 1.20 -2.05; N -0.07 2.78 -1.37; B 1.28 -1.68 -2.39; B -0.47 -1.37 -2.97; N -3.26 -0.39 -0.43; B 1.84 -2.53 1.14; B -3.02 0.26 -1.71; N 3.00 -1.51 0.98; N 0.44 -1.26 3.27; N -2.13 2.90 -0.11"}, "highest_top": {"distance_from_the_lowest_site_Å": 8.5, "film's_bonds_changed_since_then": {"broken": {"B–N": 3}, "made": {"B–B": 1, "B–N": 1}}, "neighbours_Å": "N 2.17, N 2.27, B 2.32", "guest's_Bader_charge_e": 1.05, "cell's_moment_μB": 0, "lowest_empty_level": {"over_the_film's_valence_edge_eV": 0.62, "share_on_the_guest": 0.46}, "film's_strain_energy_eV": 0.23, "atoms_within_3.6_Å_of_the_guest_xyz": "N 0.32 -2.14 -0.14; N -1.89 1.24 0.26; B -0.75 2.18 -0.24; B 1.67 -1.71 -0.54; N -0.78 -1.09 -2.16; B -0.66 -2.22 -1.20; N 0.27 2.69 0.64; N -0.53 2.24 -1.69; N 1.66 -1.33 -1.97; B 0.53 -0.85 -2.78; N 2.62 -1.37 0.55; B -2.90 0.73 -0.77; B -2.42 0.90 1.70; B 2.08 -1.37 1.91; B -0.12 -2.95 1.16; N -1.62 0.38 2.74; B -0.30 0.63 3.17; N 0.82 -2.21 2.31; N -2.50 0.72 -2.16; B -2.09 -0.55 -2.71; N -1.66 -2.82 1.28; B 0.22 2.81 2.11; N 0.55 1.75 3.02"}, "hops": [{"top_eV": 1.46, "neighbours_at_the_top_Å": "N 1.81, N 1.94", "next_site_eV": 1.02, "neighbours_there_Å": "N 1.81, N 1.97, B 2.64", "guest_moves_Å": 2.0, "film's_largest_move_Å": 0.4}, {"top_eV": 1.99, "neighbours_at_the_top_Å": "N 1.83, N 1.98", "next_site_eV": 0.48, "neighbours_there_Å": "N 1.89, B 2.04, N 2.14, B 2.20", "guest_moves_Å": 0.4, "film's_largest_move_Å": 1.4}, {"top_eV": 1.26, "neighbours_at_the_top_Å": "N 1.88, B 2.09, B 2.62", "next_site_eV": 1.0, "neighbours_there_Å": "N 1.89, B 2.19, B 2.20", "guest_moves_Å": 1.1, "film's_largest_move_Å": 0.5}, {"top_eV": 4.2, "top_is": "the highest point of a pull or a band, as no saddle converged", "neighbours_at_the_top_Å": "N 1.93, N 2.00, N 2.00, B 2.10", "next_site_eV": 2.59, "neighbours_there_Å": "N 1.93, N 1.98, N 2.10, B 2.15", "guest_moves_Å": 3.4, "film's_largest_move_Å": 0.9, "lesser_sites_passed": 1}, {"top_eV": 4.06, "neighbours_at_the_top_Å": "N 2.05, N 2.21, N 2.43, B 2.58", "next_site_eV": 3.84, "neighbours_there_Å": "N 2.21, N 2.24, N 2.26, N 2.40", "guest_moves_Å": 3.6, "film's_largest_move_Å": 0.7, "lesser_sites_passed": 1}, {"top_eV": 4.34, "neighbours_at_the_top_Å": "N 2.17, N 2.27, B 2.32", "next_site_eV": 3.63, "neighbours_there_Å": "N 2.15, N 2.34, B 2.61", "guest_moves_Å": 3.8, "film's_largest_move_Å": 0.3, "lesser_sites_passed": 1}], "film's_bonds_changed_at_the_end": {"broken": {"B–N": 3}, "made": {"B–B": 1, "B–N": 1}}}}}, "doubts": ["Some of these results are doubtful; see the notes after them."], "notes_on_the_results": {"doubts": ["At the lowest site in cell 1, the guest binds to or undoes a flaw of the cell's own (B with 4 bonds), which may hold some of the charge, and may be rarer in a real film.", "In cell 2 the guest leaves the film damaged, so a lower way probably exists, which may be a collective one."]}, "run_times": ["further relaxations at one charge, in r²SCAN at the searches' cutoff, in our DFT code, 3 runs (133 atoms): 2,986 to 4,913 s each on 8 vCPUs (Intel Xeon).", "a stretch of the search for hops, in r²SCAN at the searches' cutoff, in our DFT code, 13 runs (133 atoms): 6 to 8,015 s each on 16 vCPUs (AMD EPYC, AMD EPYC 9755, Intel Xeon).", "searches for saddles and their ends with a learned potential, and not DFT, 6 runs (133 atoms): 421 to 549 s each on one shared H100.", "saddles from proposed paths, in r²SCAN at the searches' cutoff, in our DFT code, 3 runs (133 atoms): 3,031 to 10,527 s each on 8 vCPUs (AMD EPYC, Intel Xeon).", "single points in r²SCAN, with the search for lower states, in our DFT code, 12 runs (132 to 133 atoms): 102 to 536 s each on 8 vCPUs (AMD EPYC 9755, Intel Xeon).", "single points in r²SCAN, then r²SCAN+rVV10, then PBEsol, with the search for lower states, in our DFT code, 9 runs (133 atoms): 112 to 491 s each on 8 vCPUs (AMD EPYC 9755, Intel Xeon).", "single points in HSE06, then DD-PBE0, with the search for lower states, in our DFT code, 9 runs (133 atoms): 24 to 31 s each on one H100.", "relaxations of the film with the guest taken out, in r²SCAN at the searches' cutoff, in our DFT code, 3 runs (132 atoms): 264 to 1,517 s each on 4 vCPUs (AMD EPYC 9755, Intel Xeon).", "bands that could complete a lower chain, in r²SCAN at the searches' cutoff, in our DFT code, 2 runs (133 atoms): 52 to 60 s each on one H100."]}